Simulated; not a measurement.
{"formula": "LiCl", "space_group": "Fm-3m", "property": "spin–orbit splittings at the band edges", "method": {"name": "r²SCAN with spin–orbit coupling", "program": "dft", "known_error": "In our tests on 11 semiconductors with no atom heavier than tellurium, r²SCAN's split-off energies were typically 5% under the measured ones (in Carrier and Wei, arXiv:cond-mat/0403409), while its gaps are usually too narrow, and its spin splittings have had only one test against measurement (Sakano et al., arXiv:1205.3005)."}, "notes": ["The bands, and so the gap, were made self-consistent with spin–orbit coupling, with no atom moved.", "The crystal has an inversion, which with time reversal keeps every level twofold, so no band's spins are split.", "The remaining notes are on the crystal's structure and ground state.", "The gap of a halide in r²SCAN is typically 25 to 35% too narrow, by our tests."], "values": {"r²SCAN_gap_without_the_coupling_eV": 7.29, "r²SCAN_gap_with_the_coupling_eV": 7.25, "valence_top_at": "Γ", "conduction_bottom_at": "Γ", "valence_split_off_energy_eV": 0.13, "valence_spin_splitting_meV": 0, "valence_spin_splitting_coefficient_α_eV_Å": 0, "conduction_spin_splitting_meV": 0, "conduction_spin_splitting_coefficient_α_eV_Å": 0}, "measured": ["The measured band gap is 9.4 eV, at an unstated temperature, taken here to be of the form with space group Fm-3m (quoted by Jana and Śmiga, arXiv:2611.38481, 2026).", "A measured gap includes the effects of vibrations and of spin–orbit coupling, which usually narrow it, and an optical one is lower again by the exciton's binding. Where the gap is indirect, a value that isn't said to be direct or indirect may be the lowest direct gap.", "Measured: band gap 9.4 eV (rock salt, mostly low-temperature values).", "Measured: band gap 9.4 eV (NaCl structure).", "Measured: optical gap 8.6 eV (lowest absorption peak)."], "structure": {"cell": {"a": 5.113}, "sites": [["Li", "4a", 0, 0, 0], ["Cl", "4b", 0.5, 0.5, 0.5]], "relaxed_in": "r²SCAN", "starting_structure": "a measured one from the Crystallography Open Database"}, "ground_state": {"method": "r²SCAN", "program": "dft", "energy_above_hull_meV_per_atom": 0, "magnetic_order": "none"}, "notes_on_the_results": {"notes": ["Without the coupling, the valence edge at Γ is a threefold level. With it, the edge there is fourfold, counting spins, and a twofold level lies 131 meV lower, which is the split-off energy.", "Without the coupling, the conduction edge isn't a threefold level that lies clear of the other bands, so it gets no split-off energy."]}, "run_times": {"this_property": ["r²SCAN+SOC single point with band energies (2 atoms, 7×7×7 k-mesh, with a search for the band edges over many further k-points): 5 s on 4 vCPUs (AMD EPYC)."]}}